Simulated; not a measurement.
{"material": "amorphous B₀.₇La₀.₃O₁.₀₉N₀.₂₇ on GaN", "family": "amorphous insulators on GaN and silicon carbide", "design": {"channel": "GaN", "host": "B", "guest": "La", "share": 0.3, "nitrogen": 0.2}, "what": "one periodic stack of amorphous B₀.₇La₀.₃O₁.₀₉N₀.₂₇ and GaN(0001), with two interfaces", "formula": "Ga120La16B38H18N136O66", "method": "Quenched from the melt with the learned potential PET-MAD, and partly relaxed in r²SCAN with the channel's inner planes held. The barriers use this stack's line-up, HSE06 edges for the channel, and dielectric-dependent PBE0 edges for the vibrating glass. The channel is two mirrored halves, whose backs are capped with hydrogen and face each other across a gap.", "check_against_measurements": {"summary": "Barriers for holes were compared with 18 photoemission values from three groups, mostly of simple oxides on GaN. A change of insulator within one group's values was 0.63 eV off, against 1.03 eV for predicting no change, but among the metal oxides alone it was hardly better than predicting no change. Barriers for electrons failed the same check (1.6 eV off, no better than no change), and oxynitrides, the interface's own dipole and the other properties are unchecked.", "properties": {"barrier for holes": {"bar": "missed, with an error in a change of 0.63 eV, where 0.5 was allowed and predicting no change gives 1.03", "least_change_taken_as_resolved": "0.65 eV"}}, "failed": {"barrier for electrons": "an error in a change of 1.63 eV, against a bar of 0.50 and 1.60 for predicting no change"}}, "caveats": ["The hybrid's gaps of these glasses can miss those of real films by about 2 eV either way. Silica's is 9.9 eV against a measured 8.9 (Afanas'ev and Stesmans, 2000), and MgO's barriers on GaN are 2.3 eV for holes and 0.1 for electrons, against a measured 1.2 and 2.8 (Supardan and colleagues, 2019)."], "caution": "Some of these results are doubtful; see the notes after them.", "quench_ps": 13.8, "barriers_ev": {"electrons": 3.049, "holes": 0.157}, "r2scan_gap_at_one_k_point_ev": 1.22, "largest_force_left_ev_angstrom": 0.12, "structure_from_learned_potential": {"lattice_angstrom": [[9.567, 5.524, 0.0], [-9.567, 5.524, 0.0], [0.0, 0.0, 48.166]], "sites_fractional": [["Ga", 0.9928, 0.4946, 0.5824], ["Ga", 0.1645, 0.8323, 0.5794], ["Ga", 0.0086, 0.0042, 0.5823], ["Ga", 0.1673, 0.3274, 0.5821], ["Ga", 0.331, 0.6634, 0.5774], ["Ga", 0.3536, 0.1767, 0.5815], ["Ga", 0.5063, 0.5136, 0.5834], ["Ga", 0.6782, 0.8431, 0.583], ["Ga", 0.4889, 0.9954, 0.5832], ["Ga", 0.6459, 0.3218, 0.5827], ["Ga", 0.8293, 0.6644, 0.5816], ["Ga", 0.8401, 0.1735, 0.5828], ["N", 0.1627, 0.6619, 0.5692], ["N", 0.3307, 0.0005, 0.5678], ["N", 0.1773, 0.1664, 0.5687], ["N", 0.3328, 0.4983, 0.5692], ["N", 0.5018, 0.8334, 0.5707], ["N", 0.5019, 0.3503, 0.5671], ["N", 0.6707, 0.6754, 0.5677], ["N", 0.843, 0.0094, 0.5697], ["N", 0.6638, 0.1614, 0.5709], ["N", 0.8229, 0.493, 0.57], ["N", 0.9969, 0.8318, 0.5692], ["N", 0.0054, 0.3362, 0.5685], ["Ga", 0.1651, 0.6652, 0.5277], ["Ga", 0.3335, 0.0009, 0.5278], ["Ga", 0.1684, 0.1665, 0.5285], ["Ga", 0.3338, 0.4981, 0.5282], ["Ga", 0.502, 0.8346, 0.5286], ["Ga", 0.5004, 0.336, 0.5276], ["Ga", 0.6667, 0.6672, 0.5281], ["Ga", 0.8348, 0.0015, 0.5288], ["Ga", 0.6667, 0.1663, 0.5292], ["Ga", 0.8311, 0.4989, 0.5289], ["Ga", 0.9986, 0.8333, 0.5283], ["Ga", 0.0009, 0.3336, 0.5283], ["N", 0.0, 0.5, 0.5153], ["N", 0.1667, 0.8333, 0.5153], ["N", 0.0, 0.0, 0.5153], ["N", 0.1667, 0.3333, 0.5153], ["N", 0.3333, 0.6667, 0.5153], ["N", 0.3333, 0.1667, 0.5153], ["N", 0.5, 0.5, 0.5153], ["N", 0.6667, 0.8333, 0.5153], ["N", 0.5, 0.0, 0.5153], ["N", 0.6667, 0.3333, 0.5153], ["N", 0.8333, 0.6667, 0.5153], ["N", 0.8333, 0.1667, 0.5153], ["Ga", 0.0, 0.5, 0.4747], ["Ga", 0.1667, 0.8333, 0.4747], ["Ga", 0.0, 0.0, 0.4747], ["Ga", 0.1667, 0.3333, 0.4747], ["Ga", 0.3333, 0.6667, 0.4747], ["Ga", 0.3333, 0.1667, 0.4747], ["Ga", 0.5, 0.5, 0.4747], ["Ga", 0.6667, 0.8333, 0.4747], ["Ga", 0.5, 0.0, 0.4747], ["Ga", 0.6667, 0.3333, 0.4747], ["Ga", 0.8333, 0.6667, 0.4747], ["Ga", 0.8333, 0.1667, 0.4747], ["N", 0.1667, 0.6667, 0.4614], ["N", 0.3333, 1.0, 0.4614], ["N", 0.1667, 0.1667, 0.4614], ["N", 0.3333, 0.5, 0.4614], ["N", 0.5, 0.8333, 0.4614], ["N", 0.5, 0.3333, 0.4614], ["N", 0.6667, 0.6667, 0.4614], ["N", 0.8333, 1.0, 0.4614], ["N", 0.6667, 0.1667, 0.4614], ["N", 0.8333, 0.5, 0.4614], ["N", 0.0, 0.8333, 0.4614], ["N", 1.0, 0.3333, 0.4614], ["Ga", 0.1667, 0.6667, 0.4208], ["Ga", 0.3333, 1.0, 0.4208], ["Ga", 0.1667, 0.1667, 0.4208], ["Ga", 0.3333, 0.5, 0.4208], ["Ga", 0.5, 0.8333, 0.4208], ["Ga", 0.5, 0.3333, 0.4208], ["Ga", 0.6667, 0.6667, 0.4208], ["Ga", 0.8333, 1.0, 0.4208], ["Ga", 0.6667, 0.1667, 0.4208], ["Ga", 0.8333, 0.5, 0.4208], ["Ga", 0.0, 0.8333, 0.4208], ["Ga", 1.0, 0.3333, 0.4208], ["N", 0.0, 0.5, 0.4075], ["N", 0.1667, 0.8333, 0.4075], ["N", 0.0, 0.0, 0.4075], ["N", 0.1667, 0.3333, 0.4075], ["N", 0.3333, 0.6667, 0.4075], ["N", 0.3333, 0.1667, 0.4075], ["N", 0.5, 0.5, 0.4075], ["N", 0.6667, 0.8333, 0.4075], ["N", 0.5, 0.0, 0.4075], ["N", 0.6667, 0.3333, 0.4075], ["N", 0.8333, 0.6667, 0.4075], ["N", 0.8333, 0.1667, 0.4075], ["Ga", 0.0, 0.5, 0.3668], ["Ga", 0.1667, 0.8333, 0.3668], ["Ga", 0.0, 0.0, 0.3668], ["Ga", 0.1667, 0.3333, 0.3668], ["Ga", 0.3333, 0.6667, 0.3668], ["Ga", 0.3333, 0.1667, 0.3668], ["Ga", 0.5, 0.5, 0.3668], ["Ga", 0.6667, 0.8333, 0.3668], ["Ga", 0.5, 0.0, 0.3668], ["Ga", 0.6667, 0.3333, 0.3668], ["Ga", 0.8333, 0.6667, 0.3668], ["Ga", 0.8333, 0.1667, 0.3668], ["N", 0.1667, 0.6667, 0.3535], ["N", 0.3333, 1.0, 0.3535], ["N", 0.1667, 0.1667, 0.3535], ["N", 0.3333, 0.5, 0.3535], ["N", 0.5, 0.8333, 0.3535], ["N", 0.5, 0.3333, 0.3535], ["N", 0.6667, 0.6667, 0.3535], ["N", 0.8333, 1.0, 0.3535], ["N", 0.6667, 0.1667, 0.3535], ["N", 0.8333, 0.5, 0.3535], ["N", 0.0, 0.8333, 0.3535], ["N", 1.0, 0.3333, 0.3535], ["H", 0.3333, 1.0, 0.3324], ["H", 0.1667, 0.1667, 0.3324], ["H", 0.3333, 0.5, 0.3324], ["H", 0.5, 0.8333, 0.3324], ["H", 0.6667, 0.6667, 0.3324], ["H", 0.6667, 0.1667, 0.3324], ["H", 0.8333, 0.5, 0.3324], ["H", 0.0, 0.8333, 0.3324], ["H", 1.0, 0.3333, 0.3324], ["Ga", 0.0014, 0.4972, 0.0031], ["Ga", 0.1747, 0.8377, 0.0003], ["Ga", 0.9986, 0.9984, 0.0021], ["Ga", 0.1613, 0.325, 0.9975], ["Ga", 0.3327, 0.6617, 0.0027], ["Ga", 0.3381, 0.1659, 0.9974], ["Ga", 0.4931, 0.5044, 0.9977], ["Ga", 0.6712, 0.8288, 0.9975], ["Ga", 0.5018, 0.9977, 0.0004], ["Ga", 0.6705, 0.3391, 0.9991], ["Ga", 0.8339, 0.6654, 0.0084], ["Ga", 0.8376, 0.1689, 0.0004], ["N", 0.1671, 0.6683, 0.0136], ["N", 0.3377, 0.0011, 0.0147], ["N", 0.1698, 0.162, 0.0128], ["N", 0.3262, 0.4908, 0.0139], ["N", 0.5055, 0.8306, 0.0123], ["N", 0.5021, 0.3391, 0.0109], ["N", 0.6654, 0.6634, 0.0137], ["N", 0.8303, 0.9979, 0.0133], ["N", 0.6688, 0.1697, 0.0117], ["N", 0.8348, 0.4994, 0.0153], ["N", 0.004, 0.8316, 0.0137], ["N", 0.0009, 0.3318, 0.0144], ["Ga", 0.167, 0.6676, 0.0544], ["Ga", 0.3342, 0.0012, 0.0543], ["Ga", 0.1686, 0.1674, 0.0533], ["Ga", 0.3319, 0.4973, 0.0539], ["Ga", 0.5014, 0.8336, 0.0536], ["Ga", 0.4996, 0.334, 0.0526], ["Ga", 0.6637, 0.666, 0.0546], ["Ga", 0.8323, 0.9995, 0.0539], ["Ga", 0.6671, 0.1673, 0.0534], ["Ga", 0.833, 0.4979, 0.0556], ["Ga", 0.0029, 0.8351, 0.0551], ["Ga", 0.0011, 0.3324, 0.0543], ["N", 0.0, 0.5, 0.0672], ["N", 0.1667, 0.8333, 0.0672], ["N", 0.0, 0.0, 0.0672], ["N", 0.1667, 0.3333, 0.0672], ["N", 0.3333, 0.6667, 0.0672], ["N", 0.3333, 0.1667, 0.0672], ["N", 0.5, 0.5, 0.0672], ["N", 0.6667, 0.8333, 0.0672], ["N", 0.5, 0.0, 0.0672], ["N", 0.6667, 0.3333, 0.0672], ["N", 0.8333, 0.6667, 0.0672], ["N", 0.8333, 0.1667, 0.0672], ["Ga", 0.0, 0.5, 0.1078], ["Ga", 0.1667, 0.8333, 0.1078], ["Ga", 0.0, 0.0, 0.1078], ["Ga", 0.1667, 0.3333, 0.1078], ["Ga", 0.3333, 0.6667, 0.1078], ["Ga", 0.3333, 0.1667, 0.1078], ["Ga", 0.5, 0.5, 0.1078], ["Ga", 0.6667, 0.8333, 0.1078], ["Ga", 0.5, 0.0, 0.1078], ["Ga", 0.6667, 0.3333, 0.1078], ["Ga", 0.8333, 0.6667, 0.1078], ["Ga", 0.8333, 0.1667, 0.1078], ["N", 0.1667, 0.6667, 0.1211], ["N", 0.3333, 1.0, 0.1211], ["N", 0.1667, 0.1667, 0.1211], ["N", 0.3333, 0.5, 0.1211], ["N", 0.5, 0.8333, 0.1211], ["N", 0.5, 0.3333, 0.1211], ["N", 0.6667, 0.6667, 0.1211], ["N", 0.8333, 1.0, 0.1211], ["N", 0.6667, 0.1667, 0.1211], ["N", 0.8333, 0.5, 0.1211], ["N", 0.0, 0.8333, 0.1211], ["N", 1.0, 0.3333, 0.1211], ["Ga", 0.1667, 0.6667, 0.1618], ["Ga", 0.3333, 1.0, 0.1618], ["Ga", 0.1667, 0.1667, 0.1618], ["Ga", 0.3333, 0.5, 0.1618], ["Ga", 0.5, 0.8333, 0.1618], ["Ga", 0.5, 0.3333, 0.1618], ["Ga", 0.6667, 0.6667, 0.1618], ["Ga", 0.8333, 1.0, 0.1618], ["Ga", 0.6667, 0.1667, 0.1618], ["Ga", 0.8333, 0.5, 0.1618], ["Ga", 0.0, 0.8333, 0.1618], ["Ga", 1.0, 0.3333, 0.1618], ["N", 0.0, 0.5, 0.1751], ["N", 0.1667, 0.8333, 0.1751], ["N", 0.0, 0.0, 0.1751], ["N", 0.1667, 0.3333, 0.1751], ["N", 0.3333, 0.6667, 0.1751], ["N", 0.3333, 0.1667, 0.1751], ["N", 0.5, 0.5, 0.1751], ["N", 0.6667, 0.8333, 0.1751], ["N", 0.5, 0.0, 0.1751], ["N", 0.6667, 0.3333, 0.1751], ["N", 0.8333, 0.6667, 0.1751], ["N", 0.8333, 0.1667, 0.1751], ["Ga", 0.0, 0.5, 0.2157], ["Ga", 0.1667, 0.8333, 0.2157], ["Ga", 0.0, 0.0, 0.2157], ["Ga", 0.1667, 0.3333, 0.2157], ["Ga", 0.3333, 0.6667, 0.2157], ["Ga", 0.3333, 0.1667, 0.2157], ["Ga", 0.5, 0.5, 0.2157], ["Ga", 0.6667, 0.8333, 0.2157], ["Ga", 0.5, 0.0, 0.2157], ["Ga", 0.6667, 0.3333, 0.2157], ["Ga", 0.8333, 0.6667, 0.2157], ["Ga", 0.8333, 0.1667, 0.2157], ["N", 0.1667, 0.6667, 0.229], ["N", 0.3333, 1.0, 0.229], ["N", 0.1667, 0.1667, 0.229], ["N", 0.3333, 0.5, 0.229], ["N", 0.5, 0.8333, 0.229], ["N", 0.5, 0.3333, 0.229], ["N", 0.6667, 0.6667, 0.229], ["N", 0.8333, 1.0, 0.229], ["N", 0.6667, 0.1667, 0.229], ["N", 0.8333, 0.5, 0.229], ["N", 0.0, 0.8333, 0.229], ["N", 1.0, 0.3333, 0.229], ["H", 0.3333, 1.0, 0.2502], ["H", 0.1667, 0.1667, 0.2502], ["H", 0.3333, 0.5, 0.2502], ["H", 0.5, 0.8333, 0.2502], ["H", 0.6667, 0.6667, 0.2502], ["H", 0.6667, 0.1667, 0.2502], ["H", 0.8333, 0.5, 0.2502], ["H", 0.0, 0.8333, 0.2502], ["H", 1.0, 0.3333, 0.2502], ["La", 0.5363, 0.3551, 0.9237], ["B", 0.046, 0.9111, 0.759], ["N", 0.8305, 0.257, 0.8704], ["La", 0.6482, 0.9857, 0.7483], ["O", 0.2754, 0.9329, 0.6575], ["O", 0.9414, 0.4702, 0.6192], ["B", 0.3176, 0.8198, 0.7642], ["B", 0.6174, 0.1981, 0.7155], ["O", 0.4821, 0.8311, 0.8237], ["O", 0.9646, 0.9498, 0.9649], ["O", 0.328, 0.5677, 0.9217], ["O", 0.1388, 0.9566, 0.7797], ["O", 0.8741, 0.2252, 0.6203], ["La", 0.8586, 0.1701, 0.672], ["B", 0.4337, 0.0927, 0.8097], ["O", 0.7223, 0.4084, 0.9619], ["B", 0.4288, 0.2706, 0.7171], ["La", 0.7291, 0.0359, 0.9211], ["O", 0.3222, 0.0436, 0.8967], ["O", 0.4704, 0.9876, 0.9621], ["O", 0.9322, 0.7764, 0.7572], ["B", 0.8488, 0.8772, 0.9484], ["B", 0.7144, 0.4388, 0.8572], ["O", 0.2792, 0.396, 0.6648], ["N", 0.7034, 0.8025, 0.9584], ["O", 0.4111, 0.6554, 0.702], ["N", 0.6699, 0.834, 0.7073], ["O", 0.3307, 0.2987, 0.9124], ["O", 0.8564, 0.1739, 0.9617], ["O", 0.0205, 0.4581, 0.8974], ["O", 0.5577, 0.1096, 0.795], ["N", 0.3561, 0.9746, 0.8259], ["La", 0.5204, 0.1215, 0.655], ["N", 0.7871, 0.523, 0.831], ["B", 0.2523, 0.8961, 0.8964], ["O", 0.8906, 0.9032, 0.6814], ["B", 0.8605, 0.3396, 0.6293], ["O", 0.4098, 0.9339, 0.6189], ["O", 0.067, 0.0073, 0.7377], ["O", 0.5201, 0.2297, 0.7034], ["B", 0.5416, 0.5318, 0.8524], ["O", 0.8801, 0.0362, 0.7192], ["B", 0.0312, 0.9955, 0.8653], ["O", 0.7679, 0.3055, 0.6508], ["La", 0.2278, 0.4383, 0.7171], ["O", 0.1924, 0.1528, 0.6588], ["O", 0.6633, 0.2234, 0.7418], ["La", 0.7192, 0.8753, 0.8294], ["B", 0.8141, 0.9097, 0.7019], ["O", 0.6534, 0.618, 0.923], ["La", 0.1065, 0.8127, 0.8222], ["O", 0.4459, 0.2957, 0.7448], ["O", 0.837, 0.8597, 0.7909], ["N", 0.7185, 0.8474, 0.6226], ["B", 0.0577, 0.2696, 0.8306], ["O", 0.541, 0.7456, 0.7643], ["La", 0.2619, 0.568, 0.8168], ["B", 0.8595, 0.4983, 0.9535], ["B", 0.0104, 0.0916, 0.7324], ["B", 0.7103, 0.2206, 0.8528], ["O", 0.784, 0.0144, 0.8753], ["O", 0.4981, 0.2146, 0.6105], ["B", 0.2734, 0.2725, 0.6749], ["N", 0.4831, 0.5559, 0.9597], ["N", 0.0239, 0.4074, 0.6904], ["B", 0.3532, 0.0036, 0.96], ["B", 0.8584, 0.1417, 0.8633], ["O", 0.6719, 0.103, 0.8365], ["B", 0.6219, 0.8713, 0.6391], ["B", 0.8867, 0.4848, 0.8159], ["La", 0.011, 0.818, 0.6556], ["O", 0.6508, 0.9975, 0.6491], ["O", 0.8228, 0.4674, 0.8795], ["B", 0.1402, 0.1571, 0.6324], ["O", 0.9719, 0.1878, 0.9205], ["B", 0.8381, 0.7533, 0.7786], ["O", 0.9398, 0.149, 0.8406], ["B", 0.0095, 0.5166, 0.6844], ["B", 0.6555, 0.0868, 0.8081], ["B", 0.8998, 0.3973, 0.883], ["La", 0.1505, 0.0954, 0.9304], ["B", 0.3696, 0.5774, 0.9487], ["O", 0.109, 0.1086, 0.8784], ["N", 0.5443, 0.5894, 0.621], ["O", 0.2322, 0.7288, 0.7806], ["N", 0.3293, 0.4937, 0.7663], ["La", 0.2113, 0.3846, 0.8899], ["N", 0.3594, 0.1374, 0.9589], ["O", 0.8757, 0.8915, 0.9206], ["O", 0.1216, 0.269, 0.8069], ["N", 0.3302, 0.2843, 0.7008], ["La", 0.1491, 0.6442, 0.9305], ["O", 0.2608, 0.7447, 0.8434], ["B", 0.4498, 0.63, 0.6322], ["O", 0.4122, 0.2008, 0.8025], ["O", 0.7593, 0.6154, 0.788], ["La", 0.242, 0.2181, 0.7758], ["O", 0.1116, 0.3874, 0.8463], ["O", 0.5703, 0.125, 0.9082], ["O", 0.8952, 0.5958, 0.9334], ["O", 0.7289, 0.042, 0.7935], ["O", 0.0006, 0.6251, 0.679], ["O", 0.6568, 0.1232, 0.6987], ["O", 0.9729, 0.4938, 0.965], ["O", 0.0603, 0.0289, 0.6204], ["B", 0.4405, 0.6197, 0.7649], ["O", 0.1193, 0.8018, 0.8969], ["La", 0.8528, 0.7002, 0.8935], ["B", 0.3789, 0.8583, 0.8319], ["O", 0.1567, 0.8115, 0.6176], ["B", 0.9908, 0.2254, 0.9487], ["N", 0.619, 0.6167, 0.8287], ["O", 0.4903, 0.7554, 0.6448], ["O", 0.3702, 0.8791, 0.9024], ["O", 0.4109, 0.5035, 0.8582], ["O", 0.2187, 0.8748, 0.9614], ["B", 0.6159, 0.6597, 0.9463], ["B", 0.4412, 0.0297, 0.9032], ["B", 0.2486, 0.41, 0.6375], ["O", 0.8275, 0.3688, 0.7999], ["La", 0.6354, 0.3489, 0.7783], ["O", 0.3042, 0.5462, 0.6279], ["N", 0.9552, 0.8729, 0.853], ["O", 0.8045, 0.6816, 0.6203], ["O", 0.6411, 0.2909, 0.8506], ["N", 0.175, 0.2908, 0.6206], ["N", 0.1249, 0.2822, 0.96], ["B", 0.6907, 0.7037, 0.623], ["O", 0.3039, 0.6309, 0.9652], ["O", 0.0761, 0.2247, 0.7401], ["B", 0.2822, 0.8896, 0.6315], ["B", 0.7209, 0.5896, 0.8175], ["B", 0.5399, 0.7387, 0.7031], ["O", 0.0259, 0.5713, 0.8183], ["O", 0.4028, 0.9069, 0.7469], ["O", 0.6164, 0.4803, 0.8696]]}, "structure_after_r2scan": {"lattice_angstrom": [[9.567, 5.524, 0.0], [-9.567, 5.524, 0.0], [0.0, 0.0, 48.166]], "sites_fractional": [["Ga", 0.9912, 0.4922, 0.5829], ["Ga", 0.1646, 0.8312, 0.5797], ["Ga", 0.0078, 0.0027, 0.5826], ["Ga", 0.1658, 0.3254, 0.5824], ["Ga", 0.3297, 0.6613, 0.5785], ["Ga", 0.3534, 0.1758, 0.5822], ["Ga", 0.5054, 0.5121, 0.5835], ["Ga", 0.677, 0.8426, 0.5834], ["Ga", 0.4888, 0.9955, 0.5839], ["Ga", 0.6449, 0.3205, 0.5836], ["Ga", 0.8286, 0.6634, 0.582], ["Ga", 0.839, 0.1717, 0.5831], ["N", 0.1616, 0.6599, 0.5692], ["N", 0.3305, 0.9996, 0.568], ["N", 0.1766, 0.165, 0.5688], ["N", 0.3318, 0.4968, 0.5692], ["N", 0.5004, 0.8321, 0.5706], ["N", 0.5014, 0.3487, 0.5672], ["N", 0.6702, 0.6748, 0.5678], ["N", 0.8423, 0.008, 0.5697], ["N", 0.6633, 0.1608, 0.5709], ["N", 0.8224, 0.4924, 0.5701], ["N", 0.9968, 0.8306, 0.5693], ["N", 0.0043, 0.3346, 0.5685], ["Ga", 0.1651, 0.6649, 0.5281], ["Ga", 0.3335, 0.001, 0.5281], ["Ga", 0.1686, 0.1664, 0.5287], ["Ga", 0.3336, 0.498, 0.5285], ["Ga", 0.5016, 0.8343, 0.5289], ["Ga", 0.5004, 0.3358, 0.5279], ["Ga", 0.6668, 0.6673, 0.5284], ["Ga", 0.8348, 0.0014, 0.529], ["Ga", 0.6665, 0.1661, 0.5295], ["Ga", 0.8308, 0.4987, 0.5293], ["Ga", 0.9985, 0.8331, 0.5286], ["Ga", 0.0009, 0.3335, 0.5286], ["N", 0.0, 0.5, 0.5153], ["N", 0.1667, 0.8333, 0.5153], ["N", 0.0, 0.0, 0.5153], ["N", 0.1667, 0.3333, 0.5153], ["N", 0.3333, 0.6667, 0.5153], ["N", 0.3333, 0.1667, 0.5153], ["N", 0.5, 0.5, 0.5153], ["N", 0.6667, 0.8333, 0.5153], ["N", 0.5, 0.0, 0.5153], ["N", 0.6667, 0.3333, 0.5153], ["N", 0.8333, 0.6667, 0.5153], ["N", 0.8333, 0.1667, 0.5153], ["Ga", 0.0, 0.5, 0.4747], ["Ga", 0.1667, 0.8333, 0.4747], ["Ga", 0.0, 0.0, 0.4747], ["Ga", 0.1667, 0.3333, 0.4747], ["Ga", 0.3333, 0.6667, 0.4747], ["Ga", 0.3333, 0.1667, 0.4747], ["Ga", 0.5, 0.5, 0.4747], ["Ga", 0.6667, 0.8333, 0.4747], ["Ga", 0.5, 0.0, 0.4747], ["Ga", 0.6667, 0.3333, 0.4747], ["Ga", 0.8333, 0.6667, 0.4747], ["Ga", 0.8333, 0.1667, 0.4747], ["N", 0.1667, 0.6667, 0.4614], ["N", 0.3333, 1.0, 0.4614], ["N", 0.1667, 0.1667, 0.4614], ["N", 0.3333, 0.5, 0.4614], ["N", 0.5, 0.8333, 0.4614], ["N", 0.5, 0.3333, 0.4614], ["N", 0.6667, 0.6667, 0.4614], ["N", 0.8333, 1.0, 0.4614], ["N", 0.6667, 0.1667, 0.4614], ["N", 0.8333, 0.5, 0.4614], ["N", 0.0, 0.8333, 0.4614], ["N", 1.0, 0.3333, 0.4614], ["Ga", 0.1667, 0.6667, 0.4208], ["Ga", 0.3333, 1.0, 0.4208], ["Ga", 0.1667, 0.1667, 0.4208], ["Ga", 0.3333, 0.5, 0.4208], ["Ga", 0.5, 0.8333, 0.4208], ["Ga", 0.5, 0.3333, 0.4208], ["Ga", 0.6667, 0.6667, 0.4208], ["Ga", 0.8333, 1.0, 0.4208], ["Ga", 0.6667, 0.1667, 0.4208], ["Ga", 0.8333, 0.5, 0.4208], ["Ga", 0.0, 0.8333, 0.4208], ["Ga", 1.0, 0.3333, 0.4208], ["N", 0.0, 0.5, 0.4075], ["N", 0.1667, 0.8333, 0.4075], ["N", 0.0, 0.0, 0.4075], ["N", 0.1667, 0.3333, 0.4075], ["N", 0.3333, 0.6667, 0.4075], ["N", 0.3333, 0.1667, 0.4075], ["N", 0.5, 0.5, 0.4075], ["N", 0.6667, 0.8333, 0.4075], ["N", 0.5, 0.0, 0.4075], ["N", 0.6667, 0.3333, 0.4075], ["N", 0.8333, 0.6667, 0.4075], ["N", 0.8333, 0.1667, 0.4075], ["Ga", 0.0, 0.5, 0.3668], ["Ga", 0.1667, 0.8333, 0.3668], ["Ga", 0.0, 0.0, 0.3668], ["Ga", 0.1667, 0.3333, 0.3668], ["Ga", 0.3333, 0.6667, 0.3668], ["Ga", 0.3333, 0.1667, 0.3668], ["Ga", 0.5, 0.5, 0.3668], ["Ga", 0.6667, 0.8333, 0.3668], ["Ga", 0.5, 0.0, 0.3668], ["Ga", 0.6667, 0.3333, 0.3668], ["Ga", 0.8333, 0.6667, 0.3668], ["Ga", 0.8333, 0.1667, 0.3668], ["N", 0.1667, 0.6667, 0.3535], ["N", 0.3333, 1.0, 0.3535], ["N", 0.1667, 0.1667, 0.3535], ["N", 0.3333, 0.5, 0.3535], ["N", 0.5, 0.8333, 0.3535], ["N", 0.5, 0.3333, 0.3535], ["N", 0.6667, 0.6667, 0.3535], ["N", 0.8333, 1.0, 0.3535], ["N", 0.6667, 0.1667, 0.3535], ["N", 0.8333, 0.5, 0.3535], ["N", 0.0, 0.8333, 0.3535], ["N", 1.0, 0.3333, 0.3535], ["H", 0.3333, 1.0, 0.3324], ["H", 0.1667, 0.1667, 0.3324], ["H", 0.3333, 0.5, 0.3324], ["H", 0.5, 0.8333, 0.3324], ["H", 0.6667, 0.6667, 0.3324], ["H", 0.6667, 0.1667, 0.3324], ["H", 0.8333, 0.5, 0.3324], ["H", 0.0, 0.8333, 0.3324], ["H", 1.0, 0.3333, 0.3324], ["Ga", 0.0003, 0.499, 0.0024], ["Ga", 0.174, 0.8382, 0.0002], ["Ga", 0.9981, 0.9997, 0.0015], ["Ga", 0.1603, 0.3257, 0.9978], ["Ga", 0.3302, 0.6619, 0.0021], ["Ga", 0.336, 0.166, 0.997], ["Ga", 0.4913, 0.5072, 0.9974], ["Ga", 0.6703, 0.8303, 0.9974], ["Ga", 0.5007, 0.9985, 0.0002], ["Ga", 0.6689, 0.3403, 0.9985], ["Ga", 0.8332, 0.6667, 0.0077], ["Ga", 0.8371, 0.1704, 0.0001], ["N", 0.1657, 0.6689, 0.0139], ["N", 0.3373, 0.0019, 0.0147], ["N", 0.1686, 0.1622, 0.0131], ["N", 0.3251, 0.4923, 0.0141], ["N", 0.5037, 0.831, 0.0122], ["N", 0.5008, 0.3403, 0.0106], ["N", 0.6648, 0.6646, 0.0137], ["N", 0.8303, 0.9996, 0.0133], ["N", 0.6678, 0.1709, 0.0117], ["N", 0.8332, 0.5, 0.0151], ["N", 0.0036, 0.8327, 0.0137], ["N", 0.9995, 0.334, 0.0144], ["Ga", 0.1668, 0.6676, 0.0541], ["Ga", 0.3341, 0.0013, 0.0541], ["Ga", 0.1683, 0.1672, 0.0532], ["Ga", 0.3317, 0.4975, 0.0538], ["Ga", 0.5011, 0.8336, 0.0532], ["Ga", 0.4993, 0.3343, 0.0522], ["Ga", 0.6636, 0.666, 0.0543], ["Ga", 0.8323, 0.9998, 0.0536], ["Ga", 0.6669, 0.1675, 0.053], ["Ga", 0.8329, 0.4981, 0.0552], ["Ga", 0.0028, 0.8352, 0.0547], ["Ga", 0.0009, 0.3329, 0.0541], ["N", 0.0, 0.5, 0.0672], ["N", 0.1667, 0.8333, 0.0672], ["N", 0.0, 0.0, 0.0672], ["N", 0.1667, 0.3333, 0.0672], ["N", 0.3333, 0.6667, 0.0672], ["N", 0.3333, 0.1667, 0.0672], ["N", 0.5, 0.5, 0.0672], ["N", 0.6667, 0.8333, 0.0672], ["N", 0.5, 0.0, 0.0672], ["N", 0.6667, 0.3333, 0.0672], ["N", 0.8333, 0.6667, 0.0672], ["N", 0.8333, 0.1667, 0.0672], ["Ga", 0.0, 0.5, 0.1078], ["Ga", 0.1667, 0.8333, 0.1078], ["Ga", 0.0, 0.0, 0.1078], ["Ga", 0.1667, 0.3333, 0.1078], ["Ga", 0.3333, 0.6667, 0.1078], ["Ga", 0.3333, 0.1667, 0.1078], ["Ga", 0.5, 0.5, 0.1078], ["Ga", 0.6667, 0.8333, 0.1078], ["Ga", 0.5, 0.0, 0.1078], ["Ga", 0.6667, 0.3333, 0.1078], ["Ga", 0.8333, 0.6667, 0.1078], ["Ga", 0.8333, 0.1667, 0.1078], ["N", 0.1667, 0.6667, 0.1211], ["N", 0.3333, 1.0, 0.1211], ["N", 0.1667, 0.1667, 0.1211], ["N", 0.3333, 0.5, 0.1211], ["N", 0.5, 0.8333, 0.1211], ["N", 0.5, 0.3333, 0.1211], ["N", 0.6667, 0.6667, 0.1211], ["N", 0.8333, 1.0, 0.1211], ["N", 0.6667, 0.1667, 0.1211], ["N", 0.8333, 0.5, 0.1211], ["N", 0.0, 0.8333, 0.1211], ["N", 1.0, 0.3333, 0.1211], ["Ga", 0.1667, 0.6667, 0.1618], ["Ga", 0.3333, 1.0, 0.1618], ["Ga", 0.1667, 0.1667, 0.1618], ["Ga", 0.3333, 0.5, 0.1618], ["Ga", 0.5, 0.8333, 0.1618], ["Ga", 0.5, 0.3333, 0.1618], ["Ga", 0.6667, 0.6667, 0.1618], ["Ga", 0.8333, 1.0, 0.1618], ["Ga", 0.6667, 0.1667, 0.1618], ["Ga", 0.8333, 0.5, 0.1618], ["Ga", 0.0, 0.8333, 0.1618], ["Ga", 1.0, 0.3333, 0.1618], ["N", 0.0, 0.5, 0.1751], ["N", 0.1667, 0.8333, 0.1751], ["N", 0.0, 0.0, 0.1751], ["N", 0.1667, 0.3333, 0.1751], ["N", 0.3333, 0.6667, 0.1751], ["N", 0.3333, 0.1667, 0.1751], ["N", 0.5, 0.5, 0.1751], ["N", 0.6667, 0.8333, 0.1751], ["N", 0.5, 0.0, 0.1751], ["N", 0.6667, 0.3333, 0.1751], ["N", 0.8333, 0.6667, 0.1751], ["N", 0.8333, 0.1667, 0.1751], ["Ga", 0.0, 0.5, 0.2157], ["Ga", 0.1667, 0.8333, 0.2157], ["Ga", 0.0, 0.0, 0.2157], ["Ga", 0.1667, 0.3333, 0.2157], ["Ga", 0.3333, 0.6667, 0.2157], ["Ga", 0.3333, 0.1667, 0.2157], ["Ga", 0.5, 0.5, 0.2157], ["Ga", 0.6667, 0.8333, 0.2157], ["Ga", 0.5, 0.0, 0.2157], ["Ga", 0.6667, 0.3333, 0.2157], ["Ga", 0.8333, 0.6667, 0.2157], ["Ga", 0.8333, 0.1667, 0.2157], ["N", 0.1667, 0.6667, 0.229], ["N", 0.3333, 1.0, 0.229], ["N", 0.1667, 0.1667, 0.229], ["N", 0.3333, 0.5, 0.229], ["N", 0.5, 0.8333, 0.229], ["N", 0.5, 0.3333, 0.229], ["N", 0.6667, 0.6667, 0.229], ["N", 0.8333, 1.0, 0.229], ["N", 0.6667, 0.1667, 0.229], ["N", 0.8333, 0.5, 0.229], ["N", 0.0, 0.8333, 0.229], ["N", 1.0, 0.3333, 0.229], ["H", 0.3333, 1.0, 0.2502], ["H", 0.1667, 0.1667, 0.2502], ["H", 0.3333, 0.5, 0.2502], ["H", 0.5, 0.8333, 0.2502], ["H", 0.6667, 0.6667, 0.2502], ["H", 0.6667, 0.1667, 0.2502], ["H", 0.8333, 0.5, 0.2502], ["H", 0.0, 0.8333, 0.2502], ["H", 1.0, 0.3333, 0.2502], ["La", 0.5349, 0.3607, 0.921], ["B", 0.0283, 0.9113, 0.7566], ["N", 0.8243, 0.265, 0.8711], ["La", 0.6614, 0.977, 0.7507], ["O", 0.2761, 0.9296, 0.6577], ["O", 0.9365, 0.4625, 0.6193], ["B", 0.3271, 0.8333, 0.7632], ["B", 0.612, 0.1877, 0.7184], ["O", 0.4631, 0.8348, 0.8264], ["O", 0.9634, 0.9495, 0.9647], ["O", 0.3256, 0.5757, 0.9214], ["O", 0.102, 0.9429, 0.7801], ["O", 0.868, 0.217, 0.6204], ["La", 0.8562, 0.1618, 0.6736], ["B", 0.4027, 0.0911, 0.8139], ["O", 0.7184, 0.4091, 0.9615], ["B", 0.4178, 0.2539, 0.718], ["La", 0.73, 0.0505, 0.9202], ["O", 0.3208, 0.0585, 0.8961], ["O", 0.4706, 0.9908, 0.9622], ["O", 0.902, 0.7929, 0.7517], ["B", 0.8454, 0.8829, 0.9483], ["B", 0.7167, 0.4522, 0.8561], ["O", 0.2881, 0.3947, 0.664], ["N", 0.702, 0.8064, 0.9589], ["O", 0.402, 0.6629, 0.7029], ["N", 0.6659, 0.8192, 0.7077], ["O", 0.3285, 0.3074, 0.9126], ["O", 0.8556, 0.1793, 0.9617], ["O", 0.023, 0.4688, 0.8961], ["O", 0.5282, 0.1135, 0.7999], ["N", 0.3272, 0.9701, 0.8298], ["La", 0.5211, 0.1195, 0.6575], ["N", 0.7809, 0.5279, 0.8287], ["B", 0.2468, 0.9111, 0.8961], ["O", 0.8826, 0.8762, 0.6816], ["B", 0.8555, 0.3315, 0.6297], ["O", 0.4132, 0.933, 0.6194], ["O", 0.0809, 0.0181, 0.7363], ["O", 0.5126, 0.2151, 0.7055], ["B", 0.5444, 0.5448, 0.8517], ["O", 0.879, 0.0214, 0.7173], ["B", 0.0213, 0.0027, 0.8636], ["O", 0.7623, 0.2988, 0.6509], ["La", 0.2292, 0.4374, 0.7154], ["O", 0.1825, 0.1475, 0.6592], ["O", 0.6541, 0.213, 0.7447], ["La", 0.7027, 0.882, 0.8289], ["B", 0.8085, 0.8904, 0.7018], ["O", 0.6473, 0.6235, 0.9227], ["La", 0.0827, 0.8037, 0.8215], ["O", 0.4239, 0.2729, 0.7459], ["O", 0.7921, 0.8711, 0.7833], ["N", 0.7131, 0.8449, 0.6227], ["B", 0.0407, 0.276, 0.8286], ["O", 0.5197, 0.7365, 0.765], ["La", 0.2434, 0.5715, 0.8138], ["B", 0.8554, 0.5018, 0.9527], ["B", 0.0124, 0.0891, 0.7291], ["B", 0.6996, 0.227, 0.8547], ["O", 0.7791, 0.0226, 0.8753], ["O", 0.4975, 0.2126, 0.611], ["B", 0.2736, 0.2676, 0.6746], ["N", 0.4792, 0.5652, 0.9602], ["N", 0.0251, 0.3964, 0.6864], ["B", 0.3507, 0.0032, 0.96], ["B", 0.8501, 0.1498, 0.8628], ["O", 0.6522, 0.1043, 0.8397], ["B", 0.6172, 0.867, 0.6401], ["B", 0.8724, 0.4818, 0.8129], ["La", 0.0131, 0.8108, 0.6563], ["O", 0.6448, 0.9908, 0.6508], ["O", 0.8316, 0.4856, 0.8771], ["B", 0.1358, 0.1532, 0.6325], ["O", 0.9754, 0.2002, 0.9206], ["B", 0.8129, 0.7684, 0.7746], ["O", 0.9247, 0.156, 0.8392], ["B", 0.0104, 0.5063, 0.6815], ["B", 0.626, 0.0874, 0.8114], ["B", 0.9014, 0.4093, 0.8817], ["La", 0.1453, 0.101, 0.9291], ["B", 0.3629, 0.5801, 0.9485], ["O", 0.0999, 0.1158, 0.8769], ["N", 0.5417, 0.5866, 0.621], ["O", 0.235, 0.7456, 0.7793], ["N", 0.3173, 0.4805, 0.7646], ["La", 0.2139, 0.3957, 0.8876], ["N", 0.3517, 0.1339, 0.9589], ["O", 0.87, 0.9015, 0.9205], ["O", 0.0948, 0.2778, 0.8036], ["N", 0.331, 0.2777, 0.7002], ["La", 0.1467, 0.6519, 0.929], ["O", 0.2354, 0.7347, 0.8437], ["B", 0.447, 0.6259, 0.6325], ["O", 0.3768, 0.1959, 0.8061], ["O", 0.767, 0.6401, 0.7876], ["La", 0.2202, 0.212, 0.7764], ["O", 0.1049, 0.3913, 0.8451], ["O", 0.5656, 0.1318, 0.9077], ["O", 0.8871, 0.5955, 0.9322], ["O", 0.6986, 0.0459, 0.7957], ["O", 0.0005, 0.6158, 0.6779], ["O", 0.6611, 0.123, 0.7006], ["O", 0.9717, 0.5036, 0.9647], ["O", 0.0574, 0.025, 0.6203], ["B", 0.4253, 0.6085, 0.7642], ["O", 0.1126, 0.8216, 0.8988], ["La", 0.8473, 0.7107, 0.8928], ["B", 0.3546, 0.8551, 0.8342], ["O", 0.1601, 0.8104, 0.6175], ["B", 0.9918, 0.2313, 0.9488], ["N", 0.6177, 0.628, 0.8277], ["O", 0.487, 0.7489, 0.6459], ["O", 0.3619, 0.8883, 0.9012], ["O", 0.4142, 0.5129, 0.8588], ["O", 0.219, 0.8717, 0.9618], ["B", 0.6115, 0.6657, 0.9461], ["B", 0.4364, 0.0386, 0.9019], ["B", 0.249, 0.4066, 0.6375], ["O", 0.8051, 0.36, 0.7989], ["La", 0.61, 0.34, 0.7798], ["O", 0.3017, 0.5423, 0.6276], ["N", 0.9413, 0.8787, 0.8518], ["O", 0.8021, 0.6809, 0.6202], ["O", 0.6356, 0.3024, 0.8521], ["N", 0.1722, 0.2873, 0.6207], ["N", 0.1226, 0.2798, 0.9609], ["B", 0.6879, 0.7018, 0.623], ["O", 0.2899, 0.625, 0.9654], ["O", 0.0685, 0.223, 0.7356], ["B", 0.2851, 0.8887, 0.6317], ["B", 0.7213, 0.6036, 0.8161], ["B", 0.533, 0.736, 0.7035], ["O", 0.0127, 0.5656, 0.813], ["O", 0.4184, 0.9186, 0.7467], ["O", 0.6239, 0.499, 0.8691]]}, "definitions": "The barrier for holes is the channel's valence edge less the insulator's, and that for electrons is the insulator's conduction edge less the channel's. By our own rule, the glass's valence edge passes over one filled level for every 20 anions, which in oxides usually puts it 0.2 to 0.7 eV under the highest, and with nitrogen can put it further. Its conduction edge passes over up to as many empty levels that are spread over fewer than ten atoms.", "notes_on_the_results": {"known_limit": "Against 12 measured cases on GaN and SiC, ten of this method's conduction edges were within about 0.8 eV, as often high as low. MgO's was about 3 eV too low, and that of an oxide of Al and Ti 1.5 eV too high. So a change in the barrier for electrons between insulators was no better than predicting none. "}, "run_times": ["r²SCAN and HSE06 on the channel's crystal (4 atoms): 11 s on 16 vCPUs (Intel Xeon).", "melt, quench and vibrations of the glass with PET-MAD, 6 runs (118 atoms): 1,949 to 2,752 s each on 4 vCPUs (AMD EPYC).", "r²SCAN relaxation of the glass in the DFT code, 6 runs (118 atoms): 294 to 1,319 s each on 16 vCPUs (AMD EPYC, Intel Xeon).", "levels of the glass in the DFT code, once with HSE06 and twice with dielectric-dependent PBE0, 6 runs (118 atoms): 218 to 695 s each on 16 vCPUs (AMD EPYC, Intel Xeon).", "melt and quench of the insulator on the channel with PET-MAD, 10 runs (304 atoms): 1,348 to 1,981 s each on 16 vCPUs (AMD EPYC).", "r²SCAN relaxation of the stack in the DFT code, 10 runs (394 atoms): 494 to 1,292 s each on 16 vCPUs (AMD EPYC, Intel Xeon)."]}